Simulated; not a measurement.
{"formula": "GaTeBr", "space_group": "Cmc2_1", "property": "effective masses", "method": {"name": "r²SCAN+rVV10 without spin–orbit coupling or phonons, as the bare bands' conductivity masses, averaged over each edge's carriers at 300 K", "program": "The DFT code and BoltzTraP2 26.3.1", "known_error": "In our tests against HSE06 with spin–orbit coupling, r²SCAN's mean masses were 8% off for the electrons of 12 semiconductors and 13% off for the holes of nine, which were mostly too light."}, "notes": ["The layers lie in the ac plane.", "A carrier's mass is the harmonic mean over directions.", "The distance to the next band is the least at one k-point, among the states within 0.1 eV of the edge.", "Spin–orbit coupling on its heavy atoms can change the masses markedly.", "Coordinates of k are in the reciprocal axes of the conventional cell.", "The remaining notes are on the crystal's structure and ground state.", "The gap in r²SCAN+rVV10 is typically 20 to 30% too narrow, by our tests.", "With spin–orbit coupling a gap in r²SCAN+rVV10 is usually too narrow, so it needn't be nearer the real one than the gap without."], "caution": "The crystal's structure or ground state is in some doubt; see the notes after the results.", "values": {"electron_mass_mₑ": 0.46, "electron_masses_by_direction_mₑ": {"along a": 0.23, "along c": 0.56, "along b": 2.6}, "electron_mass_within_layers_mₑ": 0.32, "electron_density_of_states_mass_mₑ": 1.1, "effective_density_of_conduction_states_at_300_K_per_cm3": 2.8e+19, "conduction_bottom_at": "near k = (0, 0.11, 0.37)", "distance_to_the_next_conduction_band_eV": 0.08, "hole_mass_mₑ": 0.77, "hole_masses_by_direction_mₑ": {"along a": 0.42, "along c": 0.89, "along b": 2.8}, "hole_mass_within_layers_mₑ": 0.57, "hole_density_of_states_mass_mₑ": 0.89, "effective_density_of_valence_states_at_300_K_per_cm3": 2.1e+19, "valence_top_at": "Γ", "distance_to_the_next_valence_band_eV": 0.07}, "structure": {"cell": {"a": 4.091, "b": 15.188, "c": 5.965}, "sites": [["Ga", "4a", 0, 0.1909, 0], ["Te", "4a", 0, 0.3391, 0.2284], ["Br", "4a", 0, 0.0721, 0.2481]], "relaxed_in": "r²SCAN+rVV10", "starting_structure": "a calculated one from the Alexandria database"}, "ground_state": {"method": "r²SCAN+rVV10", "program": "dft", "energy_above_hull_meV_per_atom": 0, "magnetic_order": "none"}, "notes_on_the_results": {"notes": ["The remaining notes are on the crystal's structure and ground state.", "The crystal's relaxation moved far from the starting structure.", "The crystal's relaxation began in space group P1 with 6 atoms in the primitive cell, and ended within 0.03 Å of the higher symmetry of space group Cmc2_1."]}, "run_times": {"this_property": ["r²SCAN+rVV10 single point with band energies, 5 runs (6 atoms, 48 k-points): from 5 s (bands at 320 k-points) to 15 s (bands at 152 k-points) on 16 vCPUs, summing to 54 s.", "r²SCAN+rVV10 single point with band energies (6 atoms, 48 k-points, bands at 1 k-point): 12 s on 4 vCPUs (Intel Xeon).", "BoltzTraP2, band interpolation and Boltzmann transport (6 atoms, 6 bands, 686 irreducible k-points): 9 s on 4 vCPUs (AMD EPYC).", "Together these used 16 vCPU-minutes."]}}